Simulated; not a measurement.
{"formula": "CuAs4S3Cl", "space_group": "Pbcm", "property": "orbital make-up of the electronic states", "method": {"name": "r²SCAN+rVV10, with Löwdin's projections of the states", "program": "our DFT code", "known_error": "In our tests on 61 crystals, our DFT code and VASP agreed within 0.05 eV on a centre and 1 point on a share nine times in ten, but another choice of orbitals often changes a share by 10 to 60% of itself, and typically moves a centre by 0.1 eV, or by 0.3 for an early metal's d and 0.7 for a metal's p."}, "notes": ["Our DFT code projects the states on free atoms' orbitals, made orthogonal by Löwdin's method, and our own script averages over energy, so counts and shares are approximate.", "A shell's centre is the mean energy of the middle 80% of its filled states, over all its element's atoms, and its marks are the means around their 10% and 90% points. Its count includes its share of the bonds, so a formally empty shell has one too.", "The shares of the highest filled and the lowest empty state are means over any states that are degenerate with them. Those within 0.3 eV can differ, since a flatter band nearby can outweigh that state.", "The rest of the states lies in shells that aren't named, such as most elements' outer s, or in no orbital, as between the atoms. Most metals' empty p shells aren't projected on, so their neighbours' counts and shares take in part of that weight.", "The remaining notes are on the crystal's structure and ground state.", "r²SCAN binds monovalent Cu in halides too weakly against divalent Cu and the metal, by 0.3 to 0.5 eV for each Cu atom in our tests against measurement. So it makes the real CuCl, CuBr and CuI unstable, and halides with less Cu too stable.", "r²SCAN+rVV10 puts Cu's and Ag's filled d levels too high, so such a compound's gap is typically 0.6 to 1.1 eV too narrow, and can close."], "values": {"filled_shells": {"Cu 3d": {"electrons_per_atom": 9.7, "centre_eV": -1.24, "lower_mark_eV": -3.4, "upper_mark_eV": -0.4}, "As 4s": {"electrons_per_atom": 1.8, "centre_eV": -10.23, "lower_mark_eV": -15.0, "upper_mark_eV": -3.5}, "As 4p": {"electrons_per_atom": 3.0, "centre_eV": null, "lower_mark_eV": null, "upper_mark_eV": -1.0}, "S 3p": {"electrons_per_atom": 4.4, "centre_eV": -3.77, "lower_mark_eV": null, "upper_mark_eV": -1.3}, "Cl 3p": {"electrons_per_atom": 5.6, "centre_eV": -3.23, "lower_mark_eV": -4.8, "upper_mark_eV": -0.7}}, "shares_within_0.3_eV_of_the_valence_band_top_percent": {"Cu 3d": 59, "Cl 3p": 20, "S 3p": 10, "As 4p": 8, "As 4s": 1, "the rest": 2}, "shares_within_0.3_eV_of_the_conduction_band_bottom_percent": {"As 4p": 38, "S 3p": 36, "As 4s": 9, "Cu 3d": 2, "Cl 3p": 2, "the rest": 13}, "shares_of_the_highest_filled_state_percent": {"As 4p": 48, "Cu 3d": 23, "S 3p": 18, "Cl 3p": 8, "As 4s": 1, "the rest": 2}, "shares_of_the_lowest_empty_state_percent": {"S 3p": 44, "As 4p": 31, "As 4s": 13, "Cu 3d": 2, "the rest": 11}}, "structure": {"cell": {"a": 10.944, "b": 11.03, "c": 7.141}, "sites": [["Cu", "4c", 0.1954, 0.25, 0], ["As", "4d", 0.2513, 0.7149, 0.25], ["As", "4d", 0.431, 0.4409, 0.25], ["As", "8e", 0.1402, 0.5541, 0.0761], ["S", "4d", 0.4427, 0.6436, 0.25], ["S", "8e", 0.2948, 0.0736, 0.5088], ["Cl", "4d", 0.0556, 0.2353, 0.25]], "relaxed_in": "r²SCAN+rVV10", "starting_structure": "a calculated one from the Materials Project"}, "ground_state": {"method": "r²SCAN+rVV10", "program": "our DFT code", "energy_above_hull_meV_per_atom": 14, "magnetic_order": "none"}, "notes_on_the_results": {"notes": ["Part of As 4p lies far down, among the s bands, which pull its lower mark down to −10.7 eV, and can pull its centre too, which comes out at −3.71 eV, so neither is given as a value.", "Part of S 3p lies far down, among the s bands, which pull its lower mark down to −7.8 eV, so that isn't given as a value.", "Energies are from the valence-band top, and states are counted down to −12 eV, or −17 for As 4s, As 4p, S 3p and Cl 3p. A shell may have gaps between its marks, so its centre is a mean and needn't be a level. Weight in a distant band can pull a mark far out, and the centre too."]}, "run_times": {"this_property": ["Our DFT code, r²SCAN+rVV10 single point with density of states (36 atoms, 36 k-points, 200-point k-mesh for the density of states): 95 s on 16 vCPUs (AMD EPYC)."]}}